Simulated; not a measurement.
{"formula": "SrAg2SiSe2S2", "space_group": "C2", "property": "second-order optical susceptibility", "method": {"name": "r²SCAN perturbation theory to third order, for the electrons at low frequency with the ions held", "program": "The DFT code, with our own scripts for the figures over directions", "known_error": "In our tests on CdTe, ZnGeP₂, GaAs and ZnO, whose gaps in r²SCAN are under 1.5 eV, the largest entries were 1.2, 1.2, 1.35 and 3.2 times those measured with infrared light (ZnO's by Zu et al., arXiv:2304.14532), and a smaller entry was far rougher."}, "notes": ["The response has local fields but no excitons, and keeps r²SCAN's own gap, which is about 0.9 eV on its k-mesh, though a mesh can miss the band edges.", "d is half of χ⁽²⁾, in Voigt's notation with x along a, y along b and z normal to both. Symmetry, and Kleinman's at low frequency, gives the entries that aren't listed, and all change sign in the inverted crystal.", "A powder's d is Kurtz and Perry's root mean square over orientations, which ignores phase matching. The largest d is a size, without its sign.", "The remaining notes are on the crystal's structure and ground state.", "r²SCAN puts Cu's and Ag's filled d levels too high, so such a compound's gap is typically 0.6 to 1.1 eV too narrow, and can close."], "structure": {"cell": {"a": 10.352, "b": 6.9, "c": 7.039, "beta": 131.32}, "sites": [["Ag", "4c", 0.1958, 0, 0.6815], ["Sr", "2a", 0, 1.0045, 0], ["Si", "2b", 0, 0.4922, 0.5], ["Se", "4c", 0.1583, 0.6876, 0.849], ["S", "4c", 0.1621, 0.3183, 0.4833]], "relaxed_in": "r²SCAN", "starting_structure": "a calculated one from the Open Quantum Materials Database"}, "values": {"powder_d_pm_per_V": 6.04, "largest_d_with_pump_and_harmonic_polarised_alike_pm_per_V": 10.1, "light_polarised_for_that_d": "at θ = 86° from z and φ = 65° from x", "d_pm_per_V": {"d22": -9.93, "d16": -5.25, "d23": 3.47, "d14": -1.7}, "refractive_indices_for_light_polarised": {"at θ = 60° from z and φ = 0° from x": 2.343, "at θ = 30° from z and φ = 180° from x": 2.51, "along b": 2.589}, "miller_ratio_pm_per_V": 0.044}, "ground_state": {"method": "r²SCAN", "program": "dft", "energy_above_hull_meV_per_atom": 22, "magnetic_order": "none"}, "notes_on_the_results": {"notes": ["Miller's ratio is the powder's d over the cube of the mean linear susceptibility. The run bounds its own numerical error at 0.07 pm/V in an entry of d."]}, "run_times": {"this_property": ["r²SCAN DFPT Raman tensors and χ⁽²⁾ with their ground state (8 atoms, 4×4×4 k-mesh, 294-point k-mesh for the density and further k-points of its own for the field's response): 4.5 min on 16 vCPUs (AMD EPYC)."]}}